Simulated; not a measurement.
{"material": "P6₃/mmc Ti₃SiC₂(0001) on P6₃/mmc Zn(0001)", "family": "joints between two conductors", "design": {"substrate": "Zn", "film": "Ti3SiC2", "fit": 1}, "method": "One abrupt interface between two stoichiometric slabs in vacuum, at 0 K, with the film strained to the substrate. Indices are on the axes of each space group's standard setting. Each crystal was relaxed beforehand in r²SCAN+rVV10 in VASP. The learned potential PET-MAD ranked its faces and endings, and with D3 chose the arrangement, and but for magnetic metals and some other magnets set the film's thinning and inner displacements and each slab's far face, which DFT holds as they are. r²SCAN+rVV10 in our DFT code (PAW, 480 eV, dipole correction) relaxed up to 6 Å on each side of the interface, and the same atoms of each slab alone, for up to three pairs of endings. The values are those of the pair with the highest work of separation less the cost of its two cuts, which is the potential's less what the bare slabs gain in DFT.", "check_against_measurements": {"summary": "The works were compared with published values for 30 pairs. The 6 pairs of solid elements, whose values rest on estimated surface energies, were 0.27 J/m² off (root mean square), but the 24 of a metal on a carbide, nitride or boride, mostly measured as liquid drops and then raised by 28% (the median by which the solid metals' calculated surface energies exceed their liquids' measured surface tensions), were 1.3 J/m² too high on average, and their differences hardly beat predicting none (1.15 against 1.26 J/m²). The work functions of 41 faces, nearly all of elements, were 0.31 eV off, and 0.11 eV too low on average. Works between other compounds, and the distance, are unchecked. About a fifth of the library was added after this comparison: most of its magnets, ordered alloys and semimetals, every crystal of over 24 atoms, and those with Pr, Nd or a noble gas.", "properties": {"work of separation": {"bar": "missed, with an error in a change of 1.18 J/m², against a bar of 0.45 and 1.44 for predicting no change", "least_change_taken_as_resolved": "1.45 J/m²"}, "contact potential": {"bar": "missed, with an error in a change of 0.41 eV, against a bar of 0.30 and 0.82 for predicting no change", "least_change_taken_as_resolved": "0.45 eV"}}}, "warnings": ["Nothing tests how far the two crystals would react in time, or whether this interface could be grown. Other faces, endings or oxygen contents can give very different values."], "substrate": {"formula": "Zn", "space_group": "P6_3/mmc", "lattice_lengths_A": [2.628, 2.628, 4.727], "face": "(0001)", "cells_in_the_ending": 1, "outer_planes_before_relaxing": "Zn, Zn at 2.4 Å", "bare_work_function_eV": 4.21}, "film": {"formula": "Ti3SiC2", "space_group": "P6_3/mmc", "lattice_lengths_A": [3.066, 3.066, 17.651], "face": "(0001)", "cells_in_the_ending": 1, "outer_planes_before_relaxing": "Ti, C at 1.1 Å, Ti at 2.4 Å", "on_the_relaxed_bare_face": "each element's outermost atom lies at a depth of 0.0 Å for Ti, 1.0 Å for C and 6.8 Å for Si", "note": "The lattice lengths are the unstrained crystal's, and the bare levels the strained film's.", "bare_work_function_eV": 4.85}, "fit": "3 cells of Ti₃SiC₂(0001) on 4 of Zn(0001), with [01-10] along [11-20], in 23.9 Å² and 56 atoms; the film is strained by −1.0% and −1.0% in the plane and +0.7% along its normal", "values": {"work_of_separation_J_per_m2": 3.25, "shortest_distance_across_A": 2.62, "contact_potential_eV": 0.64}, "standard_errors": {}, "definitions": {"work_of_separation_J_per_m2": "The energy to part the interface into two relaxed slabs, with the film still strained.", "shortest_distance_across_A": "The shortest distance between an atom of the substrate and one of the film.", "contact_potential_eV": "The film's work function less the substrate's, on the bare faces that join."}, "search": ["the learned potential PET-MAD, with D3's dispersion, relaxed 32 placings of 2 pairs of endings, and has a work of separation of 3.72 J/m² for this one", "Zn ends, before relaxing and in one cell of its face, in Zn, Zn at 2.4 Å", "Ti₃SiC₂ ends, before relaxing and in one cell of its face, in Ti, C at 1.1 Å, Ti at 2.4 Å"], "other_endings": [], "bonding": "shortest distance across 2.62 Å (Ti–Zn, the film's atom first); contacts within 1.17 times their covalent radii and 0.7 Å of both atoms' shortest: Ti–Zn 41.8 per nm² at 2.62–3.25 Å", "structure": {"cell_A": [[5.256, 0.0, 0.0], [-2.628, 4.551, 0.0], [0.0, 0.0, 40.32]], "symbols": "Zn Zn Zn Zn Zn Zn Zn Zn Zn Zn Zn Zn Zn Zn Zn Zn Zn Zn Zn Zn Si Ti C Ti C Ti Si Ti C Ti C Ti Si Ti C Ti C Ti Si Ti C Ti C Ti Si Ti C Ti C Ti Si Ti C Ti C Ti", "substrate_atoms": 20, "positions_from_the_learned_potential_A": [[1.31, 0.76, 6.51], [-0.0, 1.52, 8.89], [1.31, 0.76, 11.19], [-0.03, 1.53, 13.43], [1.22, 0.88, 15.6], [-0.01, 3.03, 6.51], [-1.32, 3.79, 8.89], [0.0, 3.03, 11.19], [-1.29, 3.81, 13.42], [0.02, 3.05, 15.81], [3.93, 0.76, 6.51], [2.62, 1.52, 8.89], [3.94, 0.76, 11.19], [2.63, 1.51, 13.38], [3.88, 0.62, 15.64], [2.62, 3.03, 6.51], [1.31, 3.79, 8.89], [2.63, 3.03, 11.19], [1.32, 3.77, 13.44], [2.8, 3.0, 15.59], [2.7, 1.6, 33.81], [1.82, 0.07, 31.69], [0.94, 1.58, 30.56], [2.7, 1.59, 29.27], [1.82, 0.07, 27.98], [0.95, 1.59, 26.86], [2.7, 1.59, 24.83], [0.94, 1.59, 22.79], [1.82, 0.07, 21.68], [2.69, 1.59, 20.39], [0.95, 1.58, 19.09], [1.84, 0.04, 18.02], [0.07, 3.11, 33.81], [-0.81, 1.59, 31.69], [-1.68, 3.1, 30.56], [0.07, 3.1, 29.27], [-0.81, 1.59, 27.98], [-1.68, 3.1, 26.86], [0.07, 3.11, 24.83], [-1.69, 3.11, 22.79], [-0.81, 1.59, 21.68], [0.06, 3.11, 20.39], [-1.7, 3.1, 19.08], [-0.79, 1.62, 18.03], [0.07, 0.08, 33.81], [1.82, 3.1, 31.69], [3.57, 0.07, 30.56], [0.07, 0.07, 29.27], [1.82, 3.1, 27.98], [3.57, 0.07, 26.86], [0.07, 0.07, 24.83], [3.57, 0.07, 22.79], [1.82, 3.11, 21.68], [0.06, 0.07, 20.39], [3.57, 0.08, 19.09], [1.77, 3.11, 18.02]], "relaxed_positions_A": [[1.31, 0.76, 6.51], [-0.0, 1.52, 8.89], [1.31, 0.76, 11.19], [-0.03, 1.52, 13.49], [1.22, 0.88, 15.7], [-0.01, 3.03, 6.51], [-1.32, 3.79, 8.89], [0.0, 3.03, 11.19], [-1.31, 3.8, 13.46], [0.02, 3.04, 15.89], [3.93, 0.76, 6.51], [2.62, 1.52, 8.89], [3.94, 0.76, 11.19], [2.62, 1.51, 13.42], [3.87, 0.62, 15.75], [2.62, 3.03, 6.51], [1.31, 3.79, 8.89], [2.63, 3.03, 11.19], [1.31, 3.77, 13.5], [2.8, 3.01, 15.69], [2.7, 1.6, 33.88], [1.82, 0.08, 31.76], [0.95, 1.59, 30.63], [2.7, 1.59, 29.35], [1.83, 0.07, 28.06], [0.95, 1.59, 26.94], [2.7, 1.59, 24.9], [0.95, 1.6, 22.87], [1.82, 0.08, 21.76], [2.7, 1.6, 20.48], [0.95, 1.59, 19.17], [1.85, 0.04, 18.1], [0.07, 3.12, 33.88], [-0.8, 1.59, 31.76], [-1.68, 3.11, 30.63], [0.07, 3.11, 29.35], [-0.8, 1.59, 28.06], [-1.68, 3.11, 26.94], [0.07, 3.11, 24.9], [-1.68, 3.11, 22.87], [-0.81, 1.6, 21.76], [0.07, 3.11, 20.49], [-1.7, 3.11, 19.17], [-0.79, 1.62, 18.11], [0.07, 0.08, 33.88], [1.82, 3.11, 31.76], [3.58, 0.07, 30.63], [0.07, 0.08, 29.35], [1.83, 3.11, 28.06], [3.58, 0.08, 26.94], [0.07, 0.08, 24.9], [3.57, 0.08, 22.87], [1.82, 3.11, 21.76], [0.07, 0.08, 20.48], [3.58, 0.09, 19.19], [1.78, 3.12, 18.1]], "largest_force_eV_per_A": 0.016}, "run_times": ["structure search with the learned potential PET-MAD and D3 (56 atoms): 78 s on 16 vCPUs (AMD EPYC).", "r²SCAN+rVV10 relaxation of a slab in our DFT code, 3 runs (20 to 56 atoms): 38 to 109 s each on 16 vCPUs (Intel Xeon).", "r²SCAN+rVV10 single point of a slab in our DFT code, 3 runs (20 to 56 atoms): 37 to 135 s each on 16 vCPUs (Intel Xeon)."]}